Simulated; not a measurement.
{"formula": "Sr8PtN4", "space_group": "R-3m", "property": "band gap", "method": {"name": "HSE06, without phonons or spin–orbit coupling, but for the values that name the coupling", "program": "dft", "known_error": "In our tests HSE06 closed several narrow gaps, of up to 0.3 eV, and an optical one of 0.75 eV. A zero can also be false where the real crystal has a lower symmetry."}, "notes": ["The calculation keeps the crystal's symmetry, so it could miss a gap that needs orbitals or charges to order, or atoms to pair."], "caution": "The crystal's structure or ground state is in some doubt; see the notes after the results.", "structure": {"cell": {"a": 7.644, "c": 21.09}, "sites": [["Sr", "6c", 0, 0, 0.229], ["Sr", "18h", 0.1645, 0.8355, 0.1014], ["Pt", "3a", 0, 0, 0], ["N", "3b", 0, 0, 0.5], ["N", "9d", 0.5, 0, 0.5]], "relaxed_in": "r²SCAN+rVV10", "starting_structure": "a calculated one from the Alexandria database"}, "values": {"band_gap_eV": 0.0, "band_gap_with_spin_orbit_eV": 0.0}, "ground_state": {"method": "r²SCAN+rVV10", "program": "dft", "energy_above_hull_meV_per_atom": 19, "band_gap_eV": 0.0, "band_gap_with_spin_orbit_eV": 0.0, "magnetic_order": "none"}, "notes_on_the_results": {"notes": ["The valence and conduction bands overlap, by at least 0.36 eV.", "When HSE06 is made self-consistent with spin–orbit coupling, any gap is still under 0.05 eV.", "The remaining notes are on the crystal's structure and ground state.", "The ground state's bands, in r²SCAN+rVV10, touch or overlap only slightly, and that functional can close a real gap."]}, "run_times": {"this_property": ["HSE06 single point with band energies (13 atoms, 50 k-points, bands at 4 k-points): 85 s on 16 vCPUs (AMD EPYC).", "HSE06 single point (13 atoms, 50 k-points): 51 s on 16 vCPUs (AMD EPYC).", "HSE06+SOC single point with band energies (13 atoms, 50 k-points, bands at 1 k-point): 1.8 min on 32 vCPUs (AMD EPYC).", "Together these used 94 vCPU-minutes."]}}